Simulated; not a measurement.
{"formula": "Mg2PN3", "space_group": "Cmc2_1", "property": "point defect", "of": {"defect": "S on N's site", "site": ["N", "8b", 0.1405, 0.1968, 0.5498]}, "method": {"name": "HSE06 supercell at one k-point, with the atoms held where r²SCAN left them after a search in PBEsol, and corrected for its size", "program": "VASP 6.6.1, with our DFT code for the band gap and the permittivities, and pydefect 0.10.1 for the correction", "known_error": "Twenty donors' levels were 0.13 eV from measured ones on average, but the eight deeper than 0.1 eV were 0.3 off and the worst 1.2."}, "notes": ["Only the nearest neighbours are listed, so longer bonds may be left out.", "The remaining notes are on the crystal's structure and ground state.", "The gap in r²SCAN is typically 20 to 30% too narrow, by our tests."], "caution": "Some of these results are doubtful; see the notes after them.", "structure": {"cell": {"a": 9.723, "b": 5.653, "c": 4.708}, "sites": [["Mg", "8b", 0.1633, 0.1662, 0], ["P", "4a", 0, 0.338, 0.478], ["N", "4a", 0, 0.3901, 0.1236], ["N", "8b", 0.1405, 0.1968, 0.5498]], "relaxed_in": "r²SCAN", "starting_structure": "a calculated one from the Materials Project"}, "values": {"host_band_gap_eV": 5.06, "stable_charges": [1, -1], "transition_levels": [{"charges": "+1/-1", "above_valence_band_eV": 3.38, "below_conduction_band_eV": 1.69}]}, "ground_state": {"method": "r²SCAN", "program": "our DFT code", "energy_above_hull_meV_per_atom": 0, "magnetic_order": "none"}, "notes_on_the_results": {"notes": ["Charges from +1 to −1 were calculated, in a supercell of 72 atoms whose images lie 9.7 Å apart. There, at one mean-value k-point, away from Γ, VASP relaxed ten defect structures with PBEsol, and then, with r²SCAN, the best at each charge that the defect held. A relaxation stops, often at its first step in the second functional, once it is predicted to gain under 4 meV more in the first or 8 meV in the second, and that gain is counted. One that runs out of steps may have up to 50 meV left. The size correction (after Kumagai and Oba) uses a static permittivity of 7.4 to 12.8 by axis. Of two sites it is on the one that is lowest at a charge of +1, by 1.43 eV in PBEsol. Its other charges were started only there, and on another site its levels may differ.", "VASP then ran HSE06 on three of the defect's structures and on the perfect cell, with the atoms held. Those are the states that were stable in r²SCAN or might become so, and the hybrid hasn't tested any other charge. The valence-band top is the perfect cell's highest level, moved by r²SCAN's step from its k-point to the true top, and the gap of 5.1 eV is HSE06's by our DFT code.", "As the Fermi level rises through the gap, the defect's charge goes from +1 to −1. (+1/−1) lies 3.38 eV above the valence-band top and 1.69 eV below the conduction-band bottom. It takes more than one electron at once (negative U), and there the charge 0 lies 0.51 eV higher.", "Counting from the valence-band top, the study from r²SCAN's energies, in the same gap, has (+1/−1) at 3.38 eV.", "At a charge of +1, it has 1 P at 2.03 Å and 4 Mg at 2.33 to 2.72 Å, where N had 1 P at 1.62 Å and 4 Mg at 2.07 to 2.60 Å. At a charge of −1, it has 4 Mg at 2.23 to 2.49 Å, where N had 1 P at 1.62 Å and 4 Mg at 2.07 to 2.60 Å, and one P atom has moved 1.1 Å away from the defect's site.", "HSE06 often makes so wide a gap too narrow, by a few tenths of an eV or, in the widest, by over 2 eV, so levels may lie further from one edge or both than is given, and one just inside the true gap may be missed."]}, "run_times": {"this_property": ["Our DFT code, r²SCAN single point (12 atoms, 72 k-points): 4 s on 4 vCPUs (AMD EPYC).", "Our DFT code, HSE06 single point with band energies (12 atoms, 48 k-points, bands at 5 k-points): 20 s on 16 vCPUs (AMD EPYC).", "Our DFT code, r²SCAN single point with band energies (12 atoms, 126 k-points, bands at 4 k-points): 8 s on 4 vCPUs (AMD EPYC).", "Our DFT code, r²SCAN DFPT Γ-point phonons, permittivity and Born charges with their ground state (12 atoms, 72 k-points, further k-points of its own for the field's response): 19 s on 16 vCPUs (Intel Xeon).", "pydefect, finite-size charge corrections, 11 runs: 2 to 4 s each on 4 vCPUs, summing to 24 s.", "Its runs, timed or not, include those on the perfect crystal, and the semilocal search for the defect's structures."]}}